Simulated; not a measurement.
{"formula": "Nb4AlC3", "space_group": "P6_3/mmc", "property": "the elastic constants, and the bulk, shear and Young's moduli", "method": {"name": "small strains, starting from the crystal as relaxed in RPBE", "program": "our DFT code", "run_in": "RPBE", "as_run": ["Our DFT code strained the relaxed crystal, in RPBE."], "in_general": "The cell is strained slightly along each independent direction, its atoms are relaxed, and the elastic constants are read from the stresses, in the ground state's own method and magnetic order. The moduli are Hill's means for a dense polycrystal at 0 K. They say how a perfect crystal gives at first, and nothing of when it yields or breaks. Our DFT code, VASP or ABINIT gives the forces and stresses, and our own scripts fit the constants to them. Outside our DFT code they also relax the atoms, and they correct VASP's stress for its cutoff."}, "notes": ["Our DFT code strained the relaxed crystal, in RPBE."], "caution": "Some of these results are doubtful; see the notes after them.", "structure": {"cell": {"a": 3.161, "c": 24.435}, "sites": [["Nb", "4e", 0, 0, 0.1566], ["Nb", "4f", "1/3", "2/3", 0.055], ["Al", "2c", "1/3", "2/3", 0.25], ["C", "2a", 0, 0, 0], ["C", "4f", "1/3", "2/3", 0.6082]], "relaxed_in": "RPBE", "starting_structure": "a calculated one from the Materials Project"}, "values": {"bulk_modulus_in_GPa": 208, "shear_modulus_in_GPa": 144, "Young's_modulus_in_GPa": 350}, "notes_on_the_results": {"notes": ["Elastic constants in GPa (atoms relaxed under strains of about 2%, x along a and y in the plane of a and b): C₁₁ = 412, C₁₂ = 117, C₁₃ = 122, C₃₃ = 336, C₄₄ = 154.", "A polycrystal, by Hill's mean: bulk modulus 208 GPa, shear modulus 144 GPa, Young's modulus 350 GPa, Poisson's ratio 0.22.", "A strain moves atoms by up to 0.06 Å, so a constant may depend on the strain's size."]}, "run_times": {"this_calculation": ["Our DFT code, RPBE relaxation in a fixed cell for the elastic constants, 5 runs (16 atoms, 1,323 k-points): from 12 s (4 steps) to 3.3 min (6 steps) on 16 vCPUs, summing to 6.1 min.", "Our DFT code, RPBE single point for the elastic constants (16 atoms, 1,323 k-points): 4 s on 16 vCPUs (AMD EPYC).", "Together these used 98 vCPU-minutes."]}}